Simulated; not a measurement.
{"formula": "Zr3P", "space_group": "P4_2/n", "property": "surface energy and work function", "of": {"face": "(0 0 1)", "termination": "Zr (out of ZrP), with P (out of ZrP) at 0.36 Å, Zr at 1.29 Å, Zr at 1.42 Å, Zr at 1.58 Å, Zr at 1.70 Å, ZrP at 2.66 Å, ZrP at 3.02 Å and Zr at 3.98 Å beneath it as cut"}, "method": {"name": "r²SCAN on a slab", "program": "dft", "known_error": "In our r²SCAN tests, work functions were 0.2 eV too low on average and up to 0.7 (37 faces of 16 crystals), and five elements' mean surface energies within 21% of measurement; compounds' are untested."}, "notes": ["The surface stress is rough: in our test on one face of a metal, it went from 0.8 to 1.9 N/m with the mesh and the thickness.", "The cut isn't flat, but goes round some atoms.", "The cut breaks 30.6 Zr–Zr (3.00 to 3.41 Å) and 13.6 Zr–P (2.69 to 2.84 Å) bonds per nm², for the two new faces together.", "The slab is bare and stoichiometric. A learned potential (PET-OMat) chose its cut and starting positions, from which r²SCAN relaxed it. A reconstruction may have been missed, and no other thickness was tried."], "caution": "The crystal's structure or ground state is in some doubt; see the notes after the results.", "values": {"surface_energy_J_per_m2": 1.87, "work_function_eV": 3.64, "tensile_surface_stress_averaged_over_directions_N_per_m": 1.6, "outer_atoms_move_out_from_slab_middle_A": {"Zr": -0.28}}, "structure": {"origin_choice": 2, "cell": {"a": 10.842, "c": 5.372}, "sites": [["Zr", "8g", 0.0347, 0.5705, 0.2348], ["Zr", "8g", 0.1131, 0.2222, 0.029], ["Zr", "8g", 0.1425, 0.6654, 0.7118], ["P", "8g", 0.0438, 0.2086, 0.5377]], "relaxed_in": "r²SCAN", "starting_structure": "a calculated one from the Materials Project", "slab": {"atoms": 64, "thickness_A": 10.7, "surface_cell": {"a": 10.84, "b": 10.84, "gamma": 90.0}}}, "ground_state": {"method": "r²SCAN", "program": "dft", "energy_above_hull_meV_per_atom": 0, "magnetic_order": "none"}, "notes_on_the_results": {"notes": ["Another cut of this face gives 1.88 J/m².", "The remaining notes are on the crystal's structure and ground state.", "Learned potentials relaxed some other structures of this formula and put them higher, and DFT didn't calculate them, so one may still be lower."]}, "run_times": {"this_property": ["The learned potential PET-OMat, first guess at the structure, which DFT may not use (32 atoms): 11 s on 4 vCPUs (AMD EPYC).", "The learned potential PET-OMat, screening and relaxations of candidate slabs, 4 runs: from 42 s (at most 112 atoms, 1 face) to 2.6 min (at most 112 atoms, 12 faces) on 16 vCPUs, summing to 6.7 min.", "r²SCAN relaxation in a fixed cell, 3 runs (cell with vacuum): from 37 s (32 atoms, 28 k-points, 6 steps) to 90 s (64 atoms, 16 k-points, 6 steps) on 16 vCPUs (AMD EPYC), summing to 3.6 min.", "r²SCAN relaxation in a fixed cell, 2 runs (cell with vacuum, 6 steps): 5 s (32 atoms, 28 k-points) and 6 s (64 atoms, 16 k-points) on one H100 GPU.", "r²SCAN single point, 3 runs (cell with vacuum): from 29 s (32 atoms, 55 k-points) to 78 s (64 atoms, 25 k-points) on 16 vCPUs, summing to 2.7 min.", "r²SCAN single point, 5 runs: from 1.7 min (32 atoms, 325 k-points) to 4.2 min (32 atoms, 330 k-points) on 4 vCPUs (Intel Xeon), summing to 14 min.", "Together these used 4.4 vCPU-hours and 11 s of an H100.", "These runs were for 5 cuts of its faces together."]}}